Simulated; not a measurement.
{"formula": "ZrTe2", "space_group": "C2/m", "property": "band gap", "method": {"name": "HSE06, without phonons or spin–orbit coupling, but for the values that name the coupling", "program": "dft", "known_error": "In our tests HSE06 closed several narrow gaps, of up to 0.3 eV, and an optical one of 0.75 eV. A zero can also be false where the real crystal has a lower symmetry."}, "notes": ["The calculation keeps the crystal's symmetry, so it could miss a gap that needs orbitals or charges to order, or atoms to pair."], "caution": "The crystal's structure or ground state is in some doubt; see the notes after the results.", "values": {"band_gap_eV": 0.0, "band_gap_with_spin_orbit_eV": 0.0}, "structure": {"cell": {"a": 21.436, "b": 3.998, "c": 6.527, "beta": 90.92}, "sites": [["Zr", "2a", 0, 0, 0], ["Zr", "4i", 0.3291, 0, 0.4885], ["Te", "4i", 0.1145, 0, 0.7623], ["Te", "4i", 0.218, 0, 0.2342], ["Te", "4i", 0.4465, 0, 0.7371]], "relaxed_in": "r²SCAN+rVV10", "starting_structure": "a calculated one from the Open Quantum Materials Database"}, "ground_state": {"method": "r²SCAN+rVV10", "program": "dft", "energy_above_hull_meV_per_atom": 80, "band_gap_eV": 0.0, "band_gap_with_spin_orbit_eV": 0.0, "magnetic_order": "none"}, "notes_on_the_results": {"notes": ["The valence and conduction bands overlap, by at least 0.08 eV.", "When HSE06 is made self-consistent with spin–orbit coupling, any gap is still under 0.05 eV.", "The remaining notes are on the crystal's structure and ground state.", "The crystal lies 80 meV per atom above another structure of this formula, one from the Materials Project in space group P-3m1.", "The ground state's bands, in r²SCAN+rVV10, touch or overlap only slightly, and that functional can close a real gap.", "Spin–orbit coupling takes the ground state's density of states at the Fermi level from 0.08 to 0.15 per eV per atom."]}, "run_times": {"this_property": ["HSE06 single point with band energies (9 atoms, 64 k-points, bands at 6 k-points): 22 s on 16 vCPUs (AMD EPYC).", "HSE06+SOC single point with band energies (9 atoms, 64 k-points, bands at 2 k-points): 2.4 min on 32 vCPUs (AMD EPYC).", "Together these used 82 vCPU-minutes."]}}